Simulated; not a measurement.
{"material": "amorphous Ga₃₈In₃₇Sn₂₅ oxide", "family": "amorphous oxide semiconductors", "design": {"base": "Sn", "second": "Ga", "second_percent": 38, "third": "In", "third_percent": 37, "fourth": null, "fourth_percent": 0}, "nominal_atomic_percent": {"Ga": 14.48, "In": 14.1, "O": 61.9, "Sn": 9.52}, "method": "One cell of this glass, which learned potentials quenched from the melt and DFT then relaxed. One cell's values scatter about the glass's. Springs kept the hot anions from pairing. So fast a quench leaves more disorder than a real glass has, and the composition may really crystallise or unmix. VASP then calculated the cells in r²SCAN+rVV10 at one k-point, without spin. A cell counts as relaxed if no force is over 0.15 eV/Å. A learned potential proposes how the ions follow a strain or a field, and directions in which it slides are pinned. That can leave one cell's modulus a fifth too high. The moduli are Voigt's averages, an upper bound. Neighbours are counted within 1.32 times the cation's usual distance to its three nearest anions, and their means are over the cations. The mean bond length averages each kind of bond's median. The formation energy is from the elements' crystals and molecules, whose runs had their own cutoff and k-meshes, with no correction. The electrons' responses are plain r²SCAN's. The spectrum is of independent electrons on a finer mesh, with the empty bands raised by HSE06's shift. Tauc's line is fitted where α is 30,000 to 200,000 per cm, and no gap is given where it ends well below the cells' lowest transitions. The index is at 633 nm, from ε∞ in a finite field, with that spectrum's dispersion.", "check_against_measurements": {"summary": "Against measurements on dense films and bulk glasses of oxides and oxynitrides, this method's mean error, and its root-mean-square error in a change, were: density 1% low and 5% (45 cases); Young's modulus 18% low and 21% (29 cases); index 1% high and 3% (34 cases); dielectric constant κ 3% low and 37% (76 cases); Tauc gap 13% low and 23% (31 cases, and 1 with no value). Over amorphous materials of all sorts, they were 1% high and 2% for 50 bond lengths, and 1% high and 13% for 53 coordination numbers. No formation energy or thermal conductivity was compared.", "properties": {"density": {"bar": "met", "least_change_taken_as_resolved": "12%"}, "Young's modulus": {"bar": "missed, with an error in a change of 21% (23% among films), against a bar of 11% and 64% for predicting no change", "least_change_taken_as_resolved": "26%"}, "refractive index": {"bar": "missed, with an error in a change of 4.1% among films, against a bar of 3.5% and 19% for predicting no change", "least_change_taken_as_resolved": "7%"}, "dielectric constant κ": {"bar": "missed, with an error in a change of 37% (45% among films), against a bar of 15% and 90% for predicting no change", "least_change_taken_as_resolved": "57%"}, "mean bond length": {"bar": "missed, with an error in a change of 2.7% among films, against a bar of 2% and 22% for predicting no change", "least_change_taken_as_resolved": "4%"}, "mean coordination number": {"bar": "missed, with an error in a change of 13% (15% among films), against a bar of 10% and 69% for predicting no change", "least_change_taken_as_resolved": "17%"}}}, "atoms_in_the_cell": {"Ga": 14, "In": 14, "O": 62, "Sn": 10}, "density_g_per_cm3": 6.21, "youngs_modulus_gpa": 122.206, "mean_coordination": 5.263, "mean_bond_length_angstrom": 2.035, "formation_energy_ev_per_atom": -1.859, "bulk_modulus_gpa": 99.621, "shear_modulus_gpa": 47.164, "failures": [], "structure_from_the_learned_potential": {"cubic_cell_side_angstrom": 10.86, "positions_angstrom": {"Ga": [[4.838, 0.38, 9.118], [6.303, 4.842, 5.868], [5.073, 2.008, 3.345], [10.187, 1.215, 6.899], [8.004, 7.9, 10.697], [3.557, 9.925, 3.756], [1.788, 9.798, 6.29], [3.637, 8.57, 8.686], [9.116, 7.047, 2.594], [3.479, 4.829, 5.108], [9.127, 10.743, 9.727], [4.614, 7.884, 5.433], [10.798, 5.788, 0.15], [0.527, 3.222, 9.302]], "In": [[6.091, 5.858, 2.843], [2.864, 4.458, 2.148], [8.659, 7.655, 5.42], [5.361, 9.658, 0.96], [8.285, 4.286, 0.032], [1.198, 7.347, 4.28], [2.604, 7.452, 1.096], [2.111, 1.307, 1.32], [10.472, 3.933, 2.985], [7.767, 1.274, 1.55], [3.704, 3.908, 8.316], [2.267, 1.962, 4.56], [5.356, 6.356, 10.629], [7.187, 2.236, 8.295]], "O": [[2.867, 0.064, 5.291], [3.586, 0.868, 2.986], [2.89, 8.418, 4.922], [4.608, 4.6, 6.615], [8.827, 0.91, 5.519], [7.248, 3.25, 6.488], [4.969, 6.205, 4.752], [6.669, 10.569, 2.366], [0.723, 7.103, 9.982], [2.231, 5.535, 3.918], [4.919, 0.709, 0.102], [0.364, 1.415, 5.188], [1.368, 2.866, 2.723], [7.59, 4.286, 8.906], [1.256, 1.719, 10.084], [6.058, 2.546, 1.948], [9.36, 0.28, 0.651], [5.183, 9.347, 9.588], [10.657, 9.677, 9.838], [1.138, 6.312, 6.318], [3.744, 9.023, 2.102], [7.478, 6.141, 6.399], [3.381, 2.904, 0.859], [6.819, 4.27, 4.16], [1.881, 10.262, 0.379], [9.279, 8.287, 1.215], [8.805, 9.573, 3.876], [6.44, 7.841, 0.834], [10.37, 3.96, 10.629], [6.643, 5.037, 0.974], [7.898, 9.42, 9.622], [1.901, 8.566, 7.791], [10.704, 2.814, 7.604], [4.815, 8.255, 7.227], [3.546, 7.346, 10.068], [1.463, 5.618, 1.183], [9.919, 3.962, 5.017], [3.221, 10.543, 8.507], [8.949, 6.339, 10.219], [2.197, 3.589, 5.905], [8.984, 1.063, 8.382], [1.751, 4.361, 8.511], [10.226, 5.329, 7.987], [0.355, 9.237, 5.225], [5.237, 9.354, 4.454], [4.734, 4.527, 9.986], [7.351, 9.15, 6.145], [6.81, 7.189, 8.979], [7.304, 2.308, 10.565], [10.079, 6.819, 4.149], [6.402, 1.369, 4.505], [9.583, 5.393, 1.774], [6.283, 0.24, 7.942], [0.963, 8.173, 2.206], [9.412, 7.736, 7.48], [8.936, 2.385, 2.943], [4.243, 6.05, 1.741], [0.675, 0.041, 7.44], [7.534, 7.176, 3.516], [3.955, 3.384, 3.911], [0.482, 0.107, 2.559], [4.945, 2.276, 8.859]], "Sn": [[8.318, 6.003, 8.215], [6.595, 9.072, 8.053], [0.45, 4.393, 6.515], [8.075, 2.737, 4.76], [10.33, 10.78, 4.265], [0.422, 7.162, 8.045], [10.851, 9.604, 1.114], [5.251, 2.796, 0.104], [1.413, 10.746, 9.293], [6.992, 10.278, 4.412]]}}, "structure_relaxed_by_dft": {"cubic_cell_side_angstrom": 10.839, "positions_angstrom": {"Ga": [[4.826, 0.385, 9.104], [6.287, 4.843, 5.847], [5.074, 2.015, 3.342], [10.176, 1.213, 6.866], [7.985, 7.888, 10.688], [3.548, 9.912, 3.749], [1.795, 9.764, 6.263], [3.63, 8.554, 8.674], [9.078, 7.026, 2.601], [3.464, 4.832, 5.12], [9.119, 10.731, 9.697], [4.618, 7.872, 5.426], [10.762, 5.776, 0.165], [0.524, 3.217, 9.282]], "In": [[6.071, 5.86, 2.827], [2.859, 4.448, 2.155], [8.661, 7.649, 5.424], [5.343, 9.638, 0.968], [8.261, 4.26, 0.041], [1.191, 7.337, 4.264], [2.585, 7.435, 1.089], [2.136, 1.291, 1.302], [10.468, 3.923, 2.965], [7.762, 1.265, 1.544], [3.677, 3.891, 8.303], [2.27, 1.968, 4.551], [5.341, 6.342, 10.604], [7.169, 2.227, 8.269]], "O": [[2.869, 0.08, 5.283], [3.591, 0.867, 2.963], [2.878, 8.406, 4.938], [4.6, 4.612, 6.629], [8.807, 0.901, 5.493], [7.241, 3.253, 6.474], [4.96, 6.191, 4.738], [6.665, 10.54, 2.355], [0.724, 7.1, 9.99], [2.206, 5.516, 3.925], [4.884, 0.717, 0.116], [0.368, 1.426, 5.165], [1.373, 2.848, 2.712], [7.579, 4.268, 8.89], [1.263, 1.704, 10.053], [6.063, 2.545, 1.94], [9.361, 0.277, 0.653], [5.171, 9.331, 9.584], [10.636, 9.64, 9.805], [1.141, 6.316, 6.315], [3.725, 8.994, 2.102], [7.474, 6.137, 6.387], [3.38, 2.908, 0.858], [6.805, 4.26, 4.13], [1.895, 10.218, 0.357], [9.268, 8.263, 1.217], [8.801, 9.55, 3.847], [6.422, 7.816, 0.855], [10.34, 3.938, 10.618], [6.617, 5.018, 0.965], [7.873, 9.414, 9.617], [1.895, 8.55, 7.788], [10.689, 2.817, 7.579], [4.811, 8.228, 7.223], [3.531, 7.328, 10.052], [1.438, 5.6, 1.214], [9.897, 3.954, 4.998], [3.219, 10.535, 8.462], [8.931, 6.322, 10.205], [2.195, 3.579, 5.926], [8.97, 1.069, 8.352], [1.741, 4.392, 8.526], [10.198, 5.326, 7.972], [0.343, 9.224, 5.199], [5.231, 9.344, 4.444], [4.726, 4.52, 9.952], [7.336, 9.134, 6.131], [6.79, 7.173, 8.968], [7.295, 2.28, 10.534], [10.058, 6.779, 4.149], [6.403, 1.364, 4.495], [9.534, 5.369, 1.774], [6.273, 0.237, 7.916], [0.956, 8.159, 2.209], [9.394, 7.745, 7.485], [8.942, 2.361, 2.939], [4.222, 6.042, 1.741], [0.675, 0.033, 7.414], [7.498, 7.184, 3.531], [3.95, 3.387, 3.919], [0.509, 0.104, 2.54], [4.931, 2.275, 8.83]], "Sn": [[8.294, 5.989, 8.208], [6.586, 9.056, 8.04], [0.438, 4.401, 6.491], [8.068, 2.741, 4.745], [10.314, 10.775, 4.232], [0.416, 7.153, 8.049], [10.837, 9.58, 1.103], [5.247, 2.804, 0.103], [1.414, 10.71, 9.26], [6.992, 10.252, 4.396]]}}, "run_times": ["melt and quench on the learned potential PET-MAD-S 1.6 (with VASP's single points, to correct its pressure), 6 runs (97 to 100 atoms): 2,136 to 9,131 s each on 16 vCPUs (AMD EPYC, Intel Xeon).", "r²SCAN+rVV10 relaxation in VASP, 6 runs (97 to 100 atoms): 1,879 to 22,189 s each on 16 vCPUs (AMD EPYC, Intel Xeon).", "r²SCAN response to a field in VASP, 4 runs (97 to 100 atoms): 1,495 to 3,895 s each on 16 vCPUs (AMD EPYC, Intel Xeon).", "r²SCAN+rVV10 force constants in VASP, 4 runs (97 to 100 atoms): 1,447 to 2,651 s each on 16 vCPUs (AMD EPYC, Intel Xeon).", "r²SCAN+rVV10 elastic constants in VASP, 6 runs (97 to 100 atoms): 2,144 to 8,624 s each on 16 vCPUs (AMD EPYC, Intel Xeon).", "HSE06 levels in VASP, 4 runs (97 to 100 atoms): 268 to 376 s each on 16 vCPUs (AMD EPYC, Intel Xeon).", "r²SCAN optical spectrum in VASP, 4 runs (97 to 100 atoms): 1,716 to 2,203 s each on 16 vCPUs (AMD EPYC)."]}